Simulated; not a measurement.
{"formula": "CaAl2Si6O16·5H2O", "space_group": "P2_1", "property": "band gap under pressure", "method": {"name": "r²SCAN, from cells of slightly less and more volume with the shape and atoms relaxed, at 0 K", "program": "dft", "known_error": "In our tests of r²SCAN on nine mostly stiff crystals without moments, the gap's dE/d ln V was on average 1.0 eV from the measured one and its dE/dP 7 meV per GPa, though a soft crystal's error per GPa can be many times that."}, "notes": ["The remaining notes are on the crystal's structure and ground state.", "The gap in r²SCAN is typically 20 to 30% too narrow, by our tests."], "values": {"gap_slope_with_pressure_meV_per_GPa": null, "gap_slope_with_log_volume_eV": null, "least_direct_gap_slope_with_log_volume_eV": null, "hydrostatic_bulk_modulus_GPa": null}, "structure": {"cell": {"a": 7.271, "b": 17.4, "c": 7.451, "beta": 105.41}, "sites": [["Ca", "2a", 0.1952, 0.0003, 0.1492], ["Al", "2a", 0.2587, 0.8751, 0.5638], ["Al", "2a", 0.407, 0.644, 0.7568], ["H", "2a", -0.0064, 0.6409, 0.703], ["H", "2a", 0.0143, 0.5823, 0.1941], ["H", "2a", 0.0689, 0.0075, 0.7424], ["H", "2a", 0.0373, 0.85, 0.9756], ["H", "2a", 0.1979, 0.1616, 0.2472], ["H", "2a", 0.1699, 0.8355, 0.1768], ["H", "2a", 0.2144, 0.4404, 0.8687], ["H", "2a", 0.2148, 0.5282, 0.8921], ["H", "2a", 0.4239, 0.9195, 0.9349], ["H", "2a", 0.4649, 0.0054, 0.9183], ["Si", "2a", 0.1328, 0.7135, 0.4001], ["Si", "2a", 0.1715, 0.3854, 0.4071], ["Si", "2a", 0.2833, 0.2688, 0.7383], ["Si", "2a", 0.3734, 0.3006, 0.159], ["Si", "2a", 0.3973, 0.6417, 0.1864], ["Si", "2a", 0.4805, 0.5132, 0.4812], ["O", "2a", 0.0498, 0.9018, 0.6192], ["O", "2a", 0.0874, 0.0448, 0.8425], ["O", "2a", 0.0983, 0.2144, 0.6739], ["O", "2a", 0.103, 0.1214, 0.24], ["O", "2a", 0.1307, 0.4844, 0.852], ["O", "2a", 0.1499, 0.8684, 0.0667], ["O", "2a", 0.1947, 0.3345, 0.2302], ["O", "2a", 0.1941, 0.6735, 0.6016], ["O", "2a", 0.2011, 0.6609, 0.2455], ["O", "2a", 0.2132, 0.7997, 0.403], ["O", "2a", 0.2756, 0.3377, 0.5926], ["O", "2a", 0.2805, 0.4669, 0.4137], ["O", "2a", 0.2961, 0.3112, 0.9341], ["O", "2a", 0.3391, 0.9552, 0.4619], ["O", "2a", 0.3589, 0.6217, 0.9696], ["O", "2a", 0.4092, 0.2116, 0.2125], ["O", "2a", 0.4379, 0.8513, 0.7625], ["O", "2a", 0.468, 0.216, 0.7534], ["O", "2a", 0.443, 0.9675, 0.0056], ["O", "2a", 0.4938, 0.566, 0.3032], ["O", "2a", 0.495, 0.5637, 0.6651]], "relaxed_in": "r²SCAN", "starting_structure": "a measured one from the Crystallography Open Database"}, "ground_state": {"method": "r²SCAN", "program": "dft", "energy_above_hull_meV_per_atom": 6, "band_gap_eV": 5.91, "magnetic_order": "none"}, "notes_on_the_results": {"notes": ["Under pressure the structure rearranges, with atoms moving by up to 0.14 Å, so the numbers that follow may be far off, and don't count as results. With 2% less and more volume (steps of 0.02 in ln V), and the shape and atoms relaxed, the pressure changes by +0.98 and −1.02 GPa, which is a bulk modulus of 49.9 GPa. Each 1% of volume changes a by 0.41%, b by 0.45% and c by 0.08%, and the angles too. The r²SCAN gap changes by +74 meV when squeezed and by −78 meV when stretched, so dE/d ln V is −3.81 eV and dE/dP is 76.4 meV per GPa. The least direct gap changes by +70 meV when squeezed and by −82 meV when stretched. Those make no single slope. The squeezed side alone gives a dE/d ln V of −3.51 eV and the stretched side −4.09, and neither counts as a result."]}, "run_times": {"this_property": ["r²SCAN relaxation in a fixed cell, 7 runs (80 atoms, 60 k-points): from 2.3 min (7 steps) to 2.8 min (6 steps) on 16 vCPUs, summing to 18 min.", "r²SCAN single point with band energies, 3 runs (80 atoms, 12 k-points, bands at 39 k-points): 52 to 67 s each on 16 vCPUs, summing to 2.9 min.", "Together these used 5.6 vCPU-hours."]}}